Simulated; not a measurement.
{"formula": "LiSrSeI", "space_group": "R-3m", "property": "spin–orbit splittings at the band edges", "method": {"name": "r²SCAN with spin–orbit coupling", "program": "dft", "known_error": "In our tests on 11 semiconductors with no atom heavier than tellurium, r²SCAN's split-off energies were typically 5% under the measured ones (in Carrier and Wei, arXiv:cond-mat/0403409), while its gaps are usually too narrow, and its spin splittings have had only one test against measurement (Sakano et al., arXiv:1205.3005)."}, "notes": ["The bands, and so the gap, were made self-consistent with spin–orbit coupling, with no atom moved.", "The crystal has an inversion, which with time reversal keeps every level twofold, so no band's spins are split.", "Coordinates of k are in the reciprocal axes of the conventional cell.", "The remaining notes are on the crystal's structure and ground state.", "The gap in r²SCAN+rVV10 is typically 20 to 30% too narrow, by our tests.", "With spin–orbit coupling a gap in r²SCAN+rVV10 is usually too narrow, so it needn't be nearer the real one than the gap without."], "caution": "Some of these results are doubtful; see the notes after them.", "values": {"r²SCAN_gap_without_the_coupling_eV": 3.59, "r²SCAN_gap_with_the_coupling_eV": 3.34, "valence_top_at": "Γ", "conduction_bottom_at": "zone-boundary point k = (0, 0.5, 1)", "valence_spin_splitting_meV": 0, "valence_spin_splitting_coefficient_α_eV_Å": 0, "conduction_spin_splitting_meV": 0, "conduction_spin_splitting_coefficient_α_eV_Å": 0}, "structure": {"cell": {"a": 4.442, "c": 43.124}, "sites": [["Li", "6c", 0, 0, 0.1864], ["Sr", "6c", 0, 0, 0.4189], ["Se", "6c", 0, 0, 0.1272], ["I", "6c", 0, 0, 0.2934]], "relaxed_in": "r²SCAN+rVV10", "starting_structure": "a calculated one from the Alexandria database"}, "ground_state": {"method": "r²SCAN+rVV10", "program": "dft", "energy_above_hull_meV_per_atom": 51, "magnetic_order": "none"}, "notes_on_the_results": {"notes": ["Without the coupling, the valence edge at Γ has three levels within 1.0 meV. With it, the second pair of levels there lies 18 meV lower than the first, and the third 212 meV lower. The closest fit to one threefold level has a split-off energy of 203 meV. That doesn't count as a value, since without the coupling another level lies only 225 meV beyond them, and may be among those pairs.", "Without the coupling, the conduction edge isn't a threefold level that lies clear of the other bands, so it gets no split-off energy."]}, "run_times": {"this_property": ["r²SCAN single point, 2 runs (8 atoms): 7 s (49 k-points) and 15 s (169 k-points) on 4 vCPUs (Intel Xeon).", "r²SCAN single point with band energies, 2 runs (8 atoms, 49 k-points): 12 s (bands at 9 k-points) and 18 s (bands at 42 k-points) on 4 vCPUs (Intel Xeon).", "r²SCAN+SOC single point with band energies (8 atoms, 49 k-points, with a search for the band edges over many further k-points): 10 s on 16 vCPUs (Intel Xeon).", "Together these used 6.1 vCPU-minutes."]}}